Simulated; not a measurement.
{"formula": "Zn4TeSe3", "space_group": "R3m", "property": "a calculation that gave no result", "of": {"calculation": "a search for hops in a learned potential", "settings": {"ion": "Se", "by": "interstitial"}}, "method": {"name": "a search for hops in a learned potential, for the crystal as relaxed in r²SCAN+rVV10", "program": "UPET 0.3.1, and the DFT code"}, "notes": ["The remaining notes are on the crystal's structure and ground state.", "Without spin–orbit coupling, a narrow gap in r²SCAN+rVV10 of a compound of Sb, Te, Hg or Tl can be too wide as well as too narrow.", "With spin–orbit coupling a gap in r²SCAN+rVV10 is usually too narrow, so it needn't be nearer the real one than the gap without."], "structure": {"cell": {"a": 4.07, "c": 39.843}, "sites": [["Zn", "3a", 0, 0, 0], ["Zn", "3a", 0, 0, 0.2418], ["Zn", "3a", 0, 0, 0.4943], ["Zn", "3a", 0, 0, 0.7469], ["Te", "3a", 0, 0, 0.3077], ["Se", "3a", 0, 0, 0.061], ["Se", "3a", 0, 0, 0.5557], ["Se", "3a", 0, 0, 0.8083]], "relaxed_in": "r²SCAN+rVV10", "starting_structure": "a calculated one from the Alexandria database"}, "ground_state": {"method": "r²SCAN+rVV10", "program": "dft", "energy_above_hull_meV_per_atom": 23, "magnetic_order": "none"}, "notes_on_the_results": {"notes": ["No barrier is given for interstitial Se, since the search in the learned potential failed to reach the saddle of a hop that may decide the barrier, and a second search, in PET-OMat, gave no sound path either. So DFT had no sound path to calculate. The search ran in the learned potential PET-MAD, in a supercell of 128 atoms that repeats every 16.3 Å, with the crystal's lattice held. The interstitial and its saddles were then relaxed again in a cell of 256 atoms (16.3 Å), whose energies are given. The potential has no notion of charge. The interstitial can rest in several forms. Form A is a pair of Se atoms 2.39 Å apart that share one Se1 site. Form B, which is 0.04 eV higher, is a pair of Se atoms 2.39 Å apart that share one Se2 site. Form C, which is 0.01 eV lower, is at (0.33, 0.67, 0.00), with 3 Zn at 2.38 to 2.43 Å and 1 Te at 2.63 Å (1 atom of Te has moved 1.7 Å). Form D, which is 0.07 eV higher, is a pair of Se atoms 2.39 Å apart that share one Se3 site. Energies are counted from the interstitial's lowest form. The interstitial's lowest hops are one from form B to form B, in which 3 atoms move together, by 1.68, 1.24 and 1.23 Å, with its saddle at 0.19 eV; one from form A to form A, of 1.75 Å along a, at 0.20 eV; one from form A to form A, in which 3 atoms move together, by 1.68, 1.25 and 1.25 Å, at 0.20 eV; one from form D to form D, in which 3 atoms move together, by 1.69, 1.26 and 1.22 Å, at 0.21 eV; one from form B to form B, of 1.69 Å along a, at 0.26 eV. Of 40 candidate hops, 17 were followed to a saddle, and 7 of those proved to be several hops in a row. As the potential relaxes them, without DFT, the hops that it followed to a saddle cross the crystal along a, or along a like direction in a separate row at 0.19 eV, which is at best an upper limit. That figure doesn't count as a value. Halfway along, and roughly relaxed by the potential in the smaller cell, one hop whose saddle wasn't reached lies at 0.17 eV. The search broke down there, so that is no result. Its band had its highest image at 5.72 eV when given up, which is no result either. The search was then repeated with PET-OMat as the potential. As the potential relaxes them, without DFT, the hops that it followed to a saddle cross the crystal along a, or along a like direction in a separate row at 0.22 eV. That figure doesn't count as a value. Every barrier, place, length and energy here, but the perfect crystal's, comes from structures that the learned potential relaxed and DFT didn't. Fixed settings of the search for hops, unless a run says otherwise: BFGS relaxes the defect's forms to 0.015 eV/Å or for 150 steps, whichever comes first. Each hop is first relaxed halfway along, in up to 5 of the roomiest ways past the atoms in between. Only hops that may bear on a barrier, and a few more, get a band, by one of those ways. Another way gets one only if its middle lies below that band's top, so a lower way can be missed. A band starts with 5 to 9 images between its ends, and has springs of 1 eV/Å² and the improved tangent. FIRE moves it to 0.3 eV/Å or for 25 steps, and then, with its top image climbing and looser limits for the others, to 0.04 eV/Å or for 80 steps. A band that passes a resting place is split there. A top image that hasn't settled is then moved on its own, by BFGS. A hop is given up if its ends relax to other places, if over 0.12 eV/Å is left on its top image, or if an atom jumps over 2.2 Å between images. In a larger cell BFGS relaxes each form and saddle to 0.01 eV/Å or for 110 steps, with a saddle kept from moving along its band. Any band still running 120 minutes into the search is stopped, and so is any relaxation at 180 minutes. Within one search, any second potential only recalculates the energies, with no atom moved, and its figures aren't given here."]}, "run_times": {"this_calculation": ["The learned potential PET-MAD, relaxations and nudged elastic bands for an interstitial's hops, then single points of the smaller cell in PET-OMat (129 atoms, at least 17 paths, minima and saddles relaxed again with 257 atoms): 52 min on 16 vCPUs (AMD EPYC).", "The learned potential PET-OMat, relaxations and nudged elastic bands for an interstitial's hops, then single points of the smaller cell in PET-MAD (129 atoms, at least 15 paths, minima and saddles relaxed again with 257 atoms): 52 min on 16 vCPUs (AMD EPYC).", "Together these used 28 vCPU-hours."]}}